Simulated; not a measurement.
{"formula": "WMo", "space_group": "C2/m", "property": "electric field gradients and quadrupole couplings", "method": {"name": "r²SCAN", "program": "dft", "known_error": "In our tests on 74 crystals, 83 quadrupole couplings of various elements lay typically 10% from the measured ones, and within 25% four times in five, though small ones can be far off."}, "notes": ["Spin–orbit coupling is left out, which can move the gradients at and beside W. In our tests it moved some heavy elements' by next to nothing, and Bi's in Bi₂Se₃ by over half."], "caution": "Some of these results are doubtful; see the notes after them.", "values": {"sites": null}, "structure": {"cell": {"a": 9.993, "b": 3.159, "c": 6.322, "beta": 108.42}, "sites": [["W", "2a", 0, 0, 0], ["W", "4i", 0.3327, 0, 0.1671], ["Mo", "2c", 0, 0, 0.5], ["Mo", "4i", 0.3339, 0, 0.6665]], "relaxed_in": "r²SCAN", "starting_structure": "a calculated one from the Alexandria database"}, "ground_state": {"method": "r²SCAN", "program": "dft", "energy_above_hull_meV_per_atom": 12, "magnetic_order": "none"}, "notes_on_the_results": {"notes": ["The gradients are for atoms at rest. Vzz is the tensor's principal value of largest size, in 10²¹ V/m², and η its asymmetry. C_Q is the size of eQVzz/h, for ⁹⁵Mo, which has spin 5/2 and Q = −22 mb (Stone, IAEA, INDC(NDS)-0833, 2021). A site's number counts its element's sites in the structure's order. None is given as a value, since a gradient at Mo didn't settle.", "At Mo1, Vzz = +1.79 at 36° to its shortest bond (to Mo) and η = 0.34, so ⁹⁵Mo has C_Q = 0.952 MHz and its highest NQR line at 0.279 MHz. A coarser mesh of k-points changes it by 7%.", "The gradient at Mo2 didn't settle, since its Vzz of about +0.33 changes by 0.11 on a coarser mesh of k-points.", "By Löwdin's projections, Mo1's d orbitals hold 5.27 electrons, and dxy + dx²−y² − (dxz + dyz)/2 − dz² is +0.04, with z along the axis of Vzz. These counts move charge from anions to cations, so they compare only between sites with like neighbours, and to about 0.03 electron. A positive imbalance makes Vzz more positive, but uneven p orbitals, which aren't counted, often outweigh it.", "Vzz at other sites: W1 −3.86, W2 −0.63. Vzz at W2 is unsure, since it changes much with the k-points.", "At another element's site that isn't called unsure, a coarser mesh of k-points may change the gradient by up to a quarter, or by 0.04 × 10²¹ V/m² where it is small.", "The remaining notes are on the crystal's structure and ground state.", "The crystal lies 12 meV per atom above another structure of this formula, one from OQMD in space group Pm-3m."]}, "run_times": {"this_property": ["r²SCAN single point with electric field gradients, 2 runs (6 atoms): 14 s (1,920 k-points) and 23 s (3,888 k-points) on 16 vCPUs (AMD EPYC).", "r²SCAN single point (6 atoms, 972 k-points): 31 s on 4 vCPUs (AMD EPYC).", "Together these used 12 vCPU-minutes."]}}